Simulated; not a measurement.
{"formula": "La2MgGeO6", "space_group": "R-3", "property": "effective masses", "method": {"name": "r²SCAN without spin–orbit coupling or phonons, as the bare bands' conductivity masses, averaged over each edge's carriers at 300 K", "program": "The DFT code and BoltzTraP2 26.3.1", "known_error": "In our tests against HSE06 with spin–orbit coupling, r²SCAN's mean masses were 8% off for the electrons of 12 semiconductors and 13% off for the holes of nine, which were mostly too light."}, "notes": ["A carrier's mass is the harmonic mean over directions.", "The distance to the next band is the least at one k-point, among the states within 0.1 eV of the edge.", "Coordinates of k are in the reciprocal axes of the conventional cell.", "The remaining notes are on the crystal's structure and ground state.", "The gap in r²SCAN is typically 20 to 30% too narrow, by our tests."], "structure": {"cell": {"a": 5.521, "c": 13.334}, "sites": [["La", "6c", 0, 0, 0.2506], ["Mg", "3a", 0, 0, 0], ["Ge", "3b", 0, 0, 0.5], ["O", "18f", 0.0148, 0.4495, 0.2477]], "relaxed_in": "r²SCAN", "starting_structure": "a measured one from the Crystallography Open Database"}, "values": {"electron_mass_mₑ": 2.0, "electron_masses_by_direction_mₑ": {"in the ab plane": 2.1, "along c": 1.9}, "electron_density_of_states_mass_mₑ": 3.1, "effective_density_of_conduction_states_at_300_K_per_cm3": 1.4e+20, "conduction_bottom_at": "Γ", "distance_to_the_next_conduction_band_eV": 0.0, "hole_mass_mₑ": 1.9, "hole_masses_by_direction_mₑ": {"in the ab plane": 2.5, "along c": 1.3}, "hole_density_of_states_mass_mₑ": 10, "effective_density_of_valence_states_at_300_K_per_cm3": 8.5e+20, "valence_top_at": "zone-boundary point k = (0.5, 0, 0.5)", "distance_to_the_next_valence_band_eV": 0.12}, "ground_state": {"method": "r²SCAN", "program": "dft", "energy_above_hull_meV_per_atom": 0, "magnetic_order": "none"}, "notes_on_the_results": {"notes": ["Two bands meet at the conduction bottom.", "The remaining notes are on the crystal's structure and ground state.", "The crystal's relaxation began in space group R3 with 10 atoms in the primitive cell, and ended within 0.03 Å of the higher symmetry of space group R-3."]}, "run_times": {"this_property": ["r²SCAN single point with band energies (10 atoms, 80 k-points, bands at 74 k-points): 5 s on 4 vCPUs (AMD EPYC).", "r²SCAN single point with band energies, 4 runs (10 atoms, 80 k-points): from 8 s (bands at 299 k-points) to 12 s (bands at 320 k-points) on 16 vCPUs, summing to 40 s.", "BoltzTraP2, band interpolation and Boltzmann transport (10 atoms, 11 bands, 608 irreducible k-points): 11 s on 4 vCPUs (Intel Xeon).", "Together these used 12 vCPU-minutes."]}}